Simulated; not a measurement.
{"formula": "Mg2SnN", "space_group": "P6_3/mmc", "property": "Mössbauer parameters", "of": {"nucleus": "119Sn"}, "method": {"name": "r²SCAN", "program": "dft", "known_error": "In our tests its isomer shifts missed 27 measured ones by 0.12 mm/s on average, and its splittings were typically a quarter off, and too large for tin(II)."}, "notes": ["The parameters are for atoms at rest. Velocities are for the γ ray of 23.87 keV. The splitting has the sign of eQVzz, for the excited level's tabulated quadrupole moment Q of −132 mb (Stone, IAEA, INDC(NDS)-0833, 2021).", "The isomer shift is against CaSnO₃ or SnO₂, from the density at the nucleus by a straight line that is fitted to the measured shifts of 27 sites. How well it ranks similar crystals hasn't been tested.", "Spin–orbit coupling is left out, which can move the gradients at and beside Sn. In our tests it moved some heavy elements' by next to nothing, and Bi's in Bi₂Se₃ by over half."], "structure": {"cell": {"a": 3.225, "c": 15.002}, "sites": [["Mg", "4f", "1/3", "2/3", 0.5679], ["Sn", "2c", "1/3", "2/3", 0.25], ["N", "2a", 0, 0, 0]], "relaxed_in": "r²SCAN", "starting_structure": "a calculated one, made by putting other elements into a structure from the Materials Project or the Crystallography Open Database and relaxing it with the learned potential PET-OMat"}, "values": {"sites": {"Sn": {"isomer_shift_mm_per_s": 2.51, "quadrupole_splitting_mm_per_s": 2.03, "Vzz_1e21_V_per_m2": -24.5, "asymmetry": 0, "Vzz_axis": "along c"}}}, "ground_state": {"method": "r²SCAN", "program": "dft", "energy_above_hull_meV_per_atom": 58, "magnetic_order": "none"}, "notes_on_the_results": {"notes": ["By Löwdin's projections, Sn's valence shell holds 1.68 s and 2.95 p electrons, of which the p orbital along the axis of Vzz holds 1.37 electrons, and the two across it 0.79 each on average. These counts move charge from anions to cations, so they compare only between sites with like neighbours, and to about 0.03 electron. In our tests such counts followed large changes of a gradient, but not always those of about 10%. In a few test crystals an s electron was worth about +3.6 mm/s of shift, and a p electron −0.4."]}, "run_times": {"this_property": ["r²SCAN single point with electric field gradients (8 atoms, 3,750 k-points): 9 s on 16 vCPUs (AMD EPYC).", "r²SCAN single point with electric field gradients (8 atoms, 2,000 k-points): 15 s on 4 vCPUs (AMD EPYC).", "r²SCAN single point (8 atoms, 900 k-points): 16 s on 4 vCPUs (AMD EPYC).", "Together these used 4.5 vCPU-minutes."]}}